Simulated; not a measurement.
{"formula": "LaHfNi2", "space_group": "P4/mmm", "property": "optical response and colour of a metal", "method": {"name": "r²SCAN", "program": "dft", "known_error": "In our tests on 21 metals, its reflectance near 633 nm missed the measured one by 4 percentage points in the median, but by 19 to 28 in copper, TiN and AuAl₂, and in an earlier test by 38 in VN."}, "notes": ["The spectrum is that of independent particles, without local fields or spin–orbit coupling. The free electrons' damping isn't calculated, but taken as 0.1 eV. The transitions between bands are smeared by 0.1 eV, and their lifetimes, which would smooth peaks and dips, are left out.", "A reflectance is a flat surface's at normal incidence, and the colour is that of its mirror reflection in daylight. They and ε are means over polarisations. The film is free-standing and has that mean ε, and the sunlight is AM1.5G. The sphere is far smaller than the wavelength, and a value for a range is a mean over photon energy.", "r²SCAN misplaces the f levels of La, so the transitions from or to them are unreliable.", "The lowest plasmon is taken as the first energy at which ε₁ rises through zero with an ε₂ under 2, or under 5 if that zero is sharp. The strongest peak of energy loss can lie far higher. Over 8 eV ε₁ often grazes zero, so the plasmon can be many eV wide, and another zero could have counted. Its energy hasn't been tested against measurement."], "structure": {"cell": {"a": 3.236, "c": 7.113}, "sites": [["La", "1a", 0, 0, 0], ["Hf", "1b", 0, 0, 0.5], ["Ni", "2h", 0.5, 0.5, 0.31]], "relaxed_in": "r²SCAN", "starting_structure": "a calculated one from the Alexandria database"}, "values": {"unscreened_plasma_energy_of_free_electrons_eV": 5.06, "least_unscreened_plasma_energy_over_polarisations_eV": 3.99, "polarisation_of_plasmon_and_onset": "across c", "lowest_plasmon_eV": 11.8, "interband_onset_eV": null, "reflectance_percent": {"450 nm": 48, "550 nm": 49, "633 nm": 52, "650 nm": 51}, "permittivity_at_633_nm": {"ε1": -0.55, "ε2": 17}, "interband_ε2": {"0.5 eV": 43, "0.75 eV": 36, "1 eV": 27, "1.25 eV": 27, "1.5 eV": 21, "2 eV": 17, "3 eV": 13, "5 eV": 8.7}, "plasmonic_quality_−ε1/ε2_at_633_nm": 0.03, "colour_CIELAB": {"L*": 76, "a*": 2, "b*": 2, "C*": 3}, "sunlight_absorbed_by_an_opaque_piece_percent": 41, "daylight_through_a_10_nm_film_percent": 29, "width_of_hyperbolic_range_eV": 0.0, "absorption_of_a_small_sphere_in_water_um2_per_um3": {"400 to 700 nm": 17, "700 to 1350 nm": 6.3}, "mean_interband_ε2_from_800_to_2500_nm": 30}, "ground_state": {"method": "r²SCAN", "program": "dft", "energy_above_hull_meV_per_atom": 85, "magnetic_order": "none"}, "notes_on_the_results": {"notes": ["The free electrons' plasma energy is 5.06 eV (5.5 across c and 4.0 along c). The plasmon is given for light polarised across c, where the crystal conducts best. That polarisation's ε₁ first rises through zero at 1.80 eV, but with an ε₂ of 15 that is too damped to count as a plasmon. The lowest zero that is sharp, or has little loss, is the plasmon at 11.80 eV.", "For light polarised across c, the ε₂ of the transitions between bands is already over 1 at 0.3 eV, the lowest energy that is looked at, so no onset is given. A clear window, in which it stays under 1 just above the plasmon, is looked for only where the plasmon lies under 5 eV.", "At 633 nm, by axis, ε is 0.69 + 16i across c and −3.0 + 19i along c. Depending on the polarisation, it reflects 50% across c and 56% along c, a contrast of 6 points.", "The absorption of a small sphere of it in water has no strong, clear peak between 0.5 and 5 eV, but rises to 61 μm² per μm³ by 5 eV. The sphere's plasmon needs ε₁ near −3.5 and a small ε₂.", "From 1.80 eV to 3.02 eV, ε₁ is negative for one polarisation and positive for another, and that is the widest of several such stretches. But to count as hyperbolic it has to be larger in size than ε₂ in both, and no such range is 0.05 eV wide. Within that stretch it comes nearest at 2.48 eV, where ε is 3.0 + 15i across c and −2.2 + 14i along c."]}, "run_times": {"this_property": ["r²SCAN single point with independent-particle optics (4 atoms, 768 k-points, 192-point k-mesh for the optics, 89 bands, k·p interpolation between the k-points): 44 s on 4 vCPUs (AMD EPYC)."]}}